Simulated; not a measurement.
{"formula": "CuTi2S4", "space_group": "Fd-3m", "property": "magnetic ground state among collinear orders", "method": {"name": "r²SCAN", "program": "dft", "known_error": "On metals with no moment on V to Ni or in an f shell in our tests, it told rightly whether a magnet has a net moment or is an antiferromagnet in 4 of 7, gave moments to 7 of 18 that have no magnetic order, and made weak magnets' moments several times too large."}, "notes": ["The moments are spins alone, and a site's is that within a sphere whose radius is about 0.4 of its atom's shortest bond.", "The polarisation is averaged over about 0.1 eV.", "Without a U, r²SCAN can turn an insulating sulfide or selenide with moments into a metal, as r²SCAN did GaV₄S₈ in our tests, though most such metals had no gap in HSE06 either."], "caution": "Some of these results are doubtful; see the notes after them.", "values": {"magnetic_order": "ferromagnetic", "kind_of_order_is_decided_in_this_method": true, "net_moment_μB_per_formula_unit": 0.75, "magnetisation_T": 0.071, "site_moments_μB": {"Ti": 0.31}, "spin_polarisation_at_fermi_level_percent": 55, "list_of_orders": [{"order": "parallel spins", "energy_meV_per_magnetic_atom": 0}, {"order": "no moments", "energy_meV_per_magnetic_atom": 6.4}]}, "structure": {"origin_choice": 2, "cell": {"a": 9.981}, "sites": [["Cu", "8a", 0.125, 0.125, 0.125], ["Ti", "16d", 0.5, 0.5, 0.5], ["S", "32e", 0.2547, 0.2547, 0.2547]], "relaxed_in": "r²SCAN", "starting_structure": "a measured one from the Crystallography Open Database"}, "measured": ["Measurements find no magnetic order (a Pauli paramagnet; quoted by Barahona et al., Journal of the Chilean Chemical Society, 2014)."], "ground_state": {"method": "r²SCAN", "program": "dft", "energy_above_hull_meV_per_atom": 0}, "notes_on_the_results": {"notes": ["By their coarse meshes of k-points, the list's energies can be several meV off.", "Only estimates put some other structures of this formula higher, so one may still be lower. They rest partly on a stored DFT result in the DFT code's r²SCAN+rVV10, shifted by a fit to the scale of the DFT code's r²SCAN, and partly on a structure that a learned potential relaxed, and DFT didn't.", "DFT often gives a metal weak moments that the real one lacks, so this one's may not be real.", "This is the lowest state found from five collinear starts. The list's distances and energies, per Ti, are from rougher runs with fewer k-points, on the structure relaxed from parallel spins. With the full k-points, and relaxed only where that promised a gain, the best other state lies 6.9 meV per Ti higher."]}}